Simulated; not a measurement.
{"formula": "CsCuH2", "space_group": "R-3m", "property": "Bader charges", "method": {"name": "r²SCAN, with Bader's analysis of the density", "program": "our DFT code", "known_error": "In our tests on over 100 crystals, our DFT code's and VASP's mean charges of an element differed by 0.01 e in the median, and by about 0.3 e at most, in perchlorates, where our DFT code's match a calculation with all the electrons."}, "notes": ["A Bader charge is not an oxidation state: in a salt it's usually smaller, and in an alloy it also counts how the atoms share the space.", "Our own script averages the atoms' charges, and gives any maximum of the density on a bond between two like atoms of a non-metal or metalloid to those atoms."], "caution": "The crystal's structure or ground state is in some doubt; see the notes after the results.", "values": {"mean_charges_e": {"Cs": 0.73, "Cu": 0.25, "H": -0.49}, "mean_basin_volumes_Å3": {"Cs": 37.3, "Cu": 16.1, "H": 9.6}}, "structure": {"cell": {"a": 9.325, "c": 17.512}, "sites": [["Cs", "18h", 0.1398, 0.8602, 0.1034], ["Cu", "18h", 0.0948, 0.9052, 0.3049], ["H", "18h", 0.1072, 0.8928, 0.7194], ["H", "18h", 0.1397, 0.8603, 0.3971]], "relaxed_in": "r²SCAN", "starting_structure": "a calculated one from the Alexandria database"}, "ground_state": {"method": "r²SCAN", "program": "our DFT code", "energy_above_hull_meV_per_atom": 81, "magnetic_order": "none"}, "notes_on_the_results": {"notes": ["The remaining notes are on the crystal's structure and ground state.", "The crystal lies 81 meV per atom above another structure of this formula, one from our own calculations in space group C2/c.", "In r²SCAN, a gap as narrow as this crystal's is often half the real one, or less."]}, "run_times": {"this_property": ["Our DFT code, r²SCAN single point with Bader charges (24 atoms, 80 k-points): 37 s on 4 vCPUs (Intel Xeon)."]}}